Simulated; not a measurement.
{"formula": "Ba2ZnTeS5", "space_group": "Cmc2_1", "property": "band gap", "method": {"name": "HSE06, without phonons or spin–orbit coupling, but for the values that name the coupling", "program": "dft", "known_error": "In our tests on 150 semiconductors to which it gave 1 to 4 eV, HSE06 missed the measured gap by 0.3 eV on average, and was up to about 1 eV too narrow in ionic ones."}, "notes": ["HSE06's band edges were sought on its k-mesh, at points where the ground state's bands lie at or near their edges, and where its own levels pointed to a narrower gap. So a place that symmetry doesn't fix is usually taken from those bands, and is only rough.", "The change that spin–orbit coupling makes to the gap is from HSE06 made self-consistent with it.", "In our tests on 16 gaps under 4 eV, HSE06 with the coupling was 0.2 eV narrower than measured on average, and it can be 1 eV narrower in an ionic crystal.", "Coordinates of k are in the reciprocal axes of the conventional cell."], "structure": {"cell": {"a": 4.059, "b": 18.083, "c": 12.523}, "sites": [["Ba", "4a", 0, 0.1044, 0], ["Ba", "4a", 0, 0.1252, 0.385], ["Zn", "4a", 0, 0.4439, 0.2368], ["Te", "4a", 0, 0.2152, 0.6723], ["S", "4a", 0, 0.0553, 0.6419], ["S", "4a", 0, 0.2785, 0.0307], ["S", "4a", 0, 0.3057, 0.3146], ["S", "4a", 0, 0.3509, 0.6901], ["S", "4a", 0, 0.5002, 0.3986]], "relaxed_in": "r²SCAN+rVV10", "starting_structure": "a calculated one from the Alexandria database"}, "values": {"band_gap_eV": 1.12, "gap_type": "indirect", "valence_top_at": "near k = (0.29, 1, 0)", "conduction_bottom_at": "zone-boundary point k = (0, 1, 0)", "least_direct_gap_eV": 1.31, "least_direct_gap_at": "Γ", "band_gap_with_spin_orbit_eV": 1.06, "least_direct_gap_with_spin_orbit_eV": 1.25}, "ground_state": {"method": "r²SCAN+rVV10", "program": "dft", "energy_above_hull_meV_per_atom": 54, "band_gap_eV": 0.79, "band_gap_with_spin_orbit_eV": 0.74, "magnetic_order": "none"}, "run_times": {"this_property": ["HSE06 single point with band energies (18 atoms, 60 k-points, bands at 4 k-points): 63 s on 32 vCPUs (AMD EPYC).", "HSE06 single point with band energies (18 atoms, 10 k-points, bands at 3 k-points): 36 s on 16 vCPUs (AMD EPYC).", "HSE06+SOC single point with band energies (18 atoms, 10 k-points, bands at 3 k-points): 2.9 min on 32 vCPUs (AMD EPYC).", "Together these used 2.3 vCPU-hours."]}}